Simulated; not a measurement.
{"formula": "PrIrIn5", "space_group": "P4/mmm", "property": "Bader charges", "method": {"name": "r²SCAN, with Bader's analysis of the density", "program": "our DFT code", "known_error": "In our tests on ten compounds of lanthanides with 4f in the core, our DFT code's charge on the lanthanide was 0.03 to 0.08 e higher than VASP's, and no other element's differed by more."}, "notes": ["Sites are numbered by element in the order of the structure's list, and are given only where an element's atoms differ by 0.05 e or more.", "A Bader charge is not an oxidation state: in a salt it's usually smaller, and in an alloy it also counts how the atoms share the space.", "Our own script averages the atoms' charges, and gives any maximum of the density on a bond between two like atoms of a non-metal or metalloid to those atoms.", "Electrons between the atoms, as in an electride, count as an atom's unless the density has a maximum there.", "The values leave out spin–orbit coupling.", "The remaining notes are on the crystal's structure and ground state.", "Pr is calculated as trivalent, with its 4f electrons held in the core, so their moment and levels are left out. Its PAW file is pslibrary's, regenerated with an added f projector that was set by agreement with VASP.", "The ground state's values with spin–orbit coupling are our DFT code's without it, plus the changes that VASP finds in r²SCAN, since our DFT code can't add it with our PAW files that hold 4f electrons in the core."], "values": {"mean_charges_e": {"Pr": 1.25, "Ir": -1.37, "In": 0.02}, "charges_of_unlike_sites_e": {"In1": -0.48, "In2": 0.15}, "mean_basin_volumes_Å3": {"Pr": 21.7, "Ir": 24.9, "In": 23.9}}, "structure": {"cell": {"a": 4.684, "c": 7.581}, "sites": [["Pr", "1a", 0, 0, 0], ["Ir", "1b", 0, 0, 0.5], ["In", "1c", 0.5, 0.5, 0], ["In", "4i", 0, 0.5, 0.3058]], "relaxed_in": "r²SCAN", "starting_structure": "a calculated one from the Materials Project"}, "ground_state": {"method": "r²SCAN", "program": "our DFT code", "energy_above_hull_meV_per_atom": 0, "magnetic_order_without_4f_moments": "none"}, "run_times": {"this_property": ["Our DFT code, r²SCAN single point with Bader charges (7 atoms, 512 k-points): 29 s on 4 vCPUs (AMD EPYC)."]}}